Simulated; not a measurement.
{"title": "The binding of Si–O pairs in Cu", "host": {"structure": "face-centred cubic", "space_group": "Fm-3m (225)", "sites_in_the_supercell": 108, "its_shortest_side_Å": 10.7}, "method": "Plane-wave PAW DFT in VASP 6.6.1, at 0 K and with no zero-point energy, in one periodic supercell of the ideal crystal. The learned potential PET-MAD proposed starts, and r²SCAN relaxed them. PBEsol and RPBE are single points on those structures, scaled to each one's own volume, and might themselves prefer others. All three share r²SCAN's corrections for a denser k-mesh and for elastic images. Relaxations were at a fixed lattice, at 420 eV on a 2×2×2 shifted mesh. The pairs' began shaken, and any symmetry that they nearly ended with was then made exact. The guests' values are from final single points at 500 eV, on a 4×4×4 shifted mesh, with Gaussian smearing of 0.2 eV extrapolated to none. The denser mesh is 6×6×6 shifted, with r²SCAN's density held, so VASP warns of its stress and forces, which aren't used. The potential relaxed 33 placings of the pair, and r²SCAN 5 of those: the nearest few, and the potential's lowest. So a lower form, or a bound one further apart, can have been missed. Sites are compared without the correction for images, with a replaced atom going to the bulk. No run with a guest had spin.", "definitions": "A binding energy is the total energy of the two lone guests' cells, less that of the pair's cell and the perfect one, so it's positive where they attract. It's corrected for each cell's elastic energy with its periodic images, by point dipoles in an anisotropic continuum, from r²SCAN's stresses and stiffness in all three methods. Each guest is on the site that r²SCAN found lowest for it alone, of those listed as tried, and may shift in a pair. Only the lowest place of each sort is given, and another, such as a second kind of void, can lie within 0.03 eV. The host lacks only the atoms that the guests replace. No further vacancy, antisite or third guest takes part, and nothing precipitates, though any of those may lie far lower. Spins are collinear, with no spin–orbit coupling. A relaxation volume is that by which the free crystal would swell, and a moment is that in the atom's own sphere. A guest's neighbours are the host's atoms up to 0.35 Å beyond its nearest. A lone guest's offset of under 0.1 Å from its site may only be left from a shaken start.", "lab_check": "Pairs of a substitutional and an interstitial guest missed our mark against measurements. For O with Ti, V and Ta in Nb, r²SCAN binds too weakly by 0.19, 0.14 and 0.24 eV (27, 25 and 80%), so its mean error is 37% of their mean binding, where the mark was 30%. The signs and the order are right. Those measurements (Lauf and Altstetter, Acta Metall. 27, 1979) rest on a model of trapping in alloys of a few per cent. No other host, and no interstitial but O, was checked.", "known_errors": "The cell's size is probably the largest error. Going from 108 to 256 atoms moved r²SCAN's binding energy of the closest pair by 0.004 eV (2%) for Al–Al in Cu and 0.005 (10%) for Cu–Cu in Al, but by 0.08 (48%) for Ti–O in Al, whose greatest fell by 0.06 (60%). So one of under about 0.1 eV may be the cell's, even where the methods agree. Relaxing at the coarser settings can leave 0.02 eV, which is 20% of a weak binding of 0.1 eV. In five cases, denser meshes moved r²SCAN's by up to 0.024 eV (at most 14% of a case's largest), and the other two methods', with the shared correction, by up to 0.04 (at most 42%). In two, a higher cutoff with harder datasets moved them by up to 0.008 eV (5%). Those tests moved a lone guest's relaxation volume by up to 1.3 Å³ (20%). A harder search with the same potential, from another seed, found no lower pair in 6 of 6 cases. All these tests were in Al or Cu, but for one of the self-consistent mesh in Mo. Halving the smearing moves a binding energy by 0.005 eV on average (5% of a weak one), and by up to 0.025. No second code has repeated these values.", "host's_volume_per_atom_Å³": {"r²SCAN": 11.39, "PBEsol": 11.31, "RPBE": 12.41}, "lone_guests_in_r²SCAN": {"Si": {"site": "in place of Cu", "neighbours_Å": "12 Cu at 2.52", "off_its_site_Å": 0.0, "Bader_charge": 0.11, "principal_elastic_dipoles_eV": [0.8, 0.8, 0.8]}, "O": {"site": "between the sites", "other_sites_tried_eV_above_it": {"off-centre in a vacancy of Cu": 0.25}, "neighbours_Å": "6 Cu at 1.97", "Bader_charge": -1.14, "relaxation_volume_Å³": 11.6, "principal_elastic_dipoles_eV": [11.8, 11.8, 11.8]}}, "pairs": [{"distance_Å": 1.65, "binding_energy_eV": {"r²SCAN": 0.468, "PBEsol": 0.492, "RPBE": 0.629}, "of_which_the_corrections_eV": {"for_images": 0.011, "to_the_densest_mesh": -0.011}, "r²SCAN": {"shared_neighbours": 0, "host's_largest_move_Å": 0.26, "Si": {"neighbours_Å": "3 Cu at 2.30, 6 Cu at 2.59", "off_its_site_Å": 0.39, "Bader_charge": 0.96}, "O": {"neighbours_Å": "3 Cu at 1.92", "Bader_charge": -1.38}}}, {"distance_Å": 1.67, "binding_energy_eV": {"r²SCAN": 0.644, "PBEsol": 0.646, "RPBE": 0.758}, "of_which_the_corrections_eV": {"for_images": 0.004, "to_the_densest_mesh": -0.002}, "r²SCAN": {"shared_neighbours": 0, "change_in_relaxation_volume_Å³": 0.0, "host's_largest_move_Å": 0.16, "Si": {"neighbours_Å": "4 Cu at 2.30, 4 Cu at 2.60", "off_its_site_Å": 0.49, "Bader_charge": 0.98}, "O": {"neighbours_Å": "4 Cu at 2.04", "Bader_charge": -1.42}}}, {"distance_Å": 3.28, "binding_energy_eV": {"r²SCAN": -0.09, "PBEsol": -0.088, "RPBE": -0.056}, "of_which_the_corrections_eV": {"for_images": 0.003, "to_the_densest_mesh": -0.021}, "r²SCAN": {"shared_neighbours": 3, "host's_largest_move_Å": 0.21, "Si": {"neighbours_Å": "3 Cu at 2.46, 6 Cu at 2.54, 3 Cu at 2.59", "off_its_site_Å": 0.12, "Bader_charge": 0.09}, "O": {"neighbours_Å": "3 Cu at 1.95, 3 Cu at 1.99", "Bader_charge": -1.15}}}, {"distance_Å": 4.02, "binding_energy_eV": {"r²SCAN": 0.015, "PBEsol": 0.012, "RPBE": 0.02}, "of_which_the_corrections_eV": {"for_images": 0.001, "to_the_densest_mesh": -0.02}, "r²SCAN": {"shared_neighbours": 1, "host's_largest_move_Å": 0.22, "Si": {"neighbours_Å": "1 Cu at 2.40, 1 Cu at 2.48, 2 Cu at 2.50, 3 Cu at 2.51, 1 Cu at 2.52, 2 Cu at 2.55, 2 Cu at 2.58", "off_its_site_Å": 0.05, "Bader_charge": 0.14}, "O": {"neighbours_Å": "1 Cu at 1.96, 4 Cu at 1.97, 1 Cu at 1.98", "Bader_charge": -1.15}}}], "greatest_binding_energy_of_these_eV": {"r²SCAN": 0.644, "PBEsol": 0.646, "RPBE": 0.758}, "the_methods'_agreement": {"r²SCAN's_lowest_form_within_0.15_Å_of_the_closest": "attracts in r²SCAN, PBEsol and RPBE", "each_method's_lowest_form": "attracts in r²SCAN, PBEsol and RPBE", "methods_that_prefer_another_form_than_r²SCAN's_by_over_0.02_eV": "none"}, "pairing_constant": {"about": "The number of pairs over the product of the lone guests' numbers, all three counted per host atom, in a dilute solution at equilibrium. It's summed over the listed forms that bind, each by its number of orientations, and has no vibrational or magnetic entropy, so it's good only to an order of magnitude at best. It's less sure where a lone guest rattles on its site, as F does in Cu, whose 24 orientations could as well count as one. The guests may not move fast enough to reach it.", "log10_at_100_°C": {"r²SCAN": 9.5, "PBEsol": 9.5, "RPBE": 11.0}, "log10_at_400_°C": {"r²SCAN": 5.6, "PBEsol": 5.7, "RPBE": 6.5}}, "atoms_near_r²SCAN's_lowest_pair_Å": "Si 0.00 0.00 0.00; O 0.00 0.00 1.67; Cu 1.93 0.00 2.35; Cu -1.93 0.00 2.35; Cu 0.00 1.93 2.35; Cu 0.00 -1.93 2.35; Cu 1.86 0.00 -1.34; Cu -1.86 0.00 -1.34; Cu 0.00 1.86 -1.34; Cu 0.00 -1.86 -1.34; Cu 0.00 0.00 4.19; Cu 1.81 1.81 0.45; Cu -1.81 1.81 0.45; Cu 1.81 -1.81 0.45; Cu -1.81 -1.81 0.45; Cu 0.00 0.00 -3.11", "run_times": ["a reference's energy against its size, by r²SCAN in VASP (1 atoms): 138 s on 32 vCPUs (AMD EPYC).", "a reference's energy against its size, by PBEsol in VASP (1 atoms): 50 s on 32 vCPUs (AMD EPYC).", "a reference's energy against its size, by RPBE in VASP (1 atoms): 55 s on 32 vCPUs (AMD EPYC).", "a relaxation by r²SCAN at the quick settings, in VASP, 11 runs (108 to 109 atoms): 539 to 4,989 s each on 32 vCPUs (AMD EPYC, Intel Xeon).", "the strained host, for its stiffness, by r²SCAN in VASP, 6 runs (1 atoms): 391 to 592 s each on 32 vCPUs (AMD EPYC).", "tests of the perfect cell for a distortion and a moment, by r²SCAN in VASP (108 atoms): 4,659 s on 32 vCPUs (AMD EPYC).", "a single point by r²SCAN at the final settings, and on a denser mesh with its density held, in VASP, 8 runs (108 to 109 atoms): 1,331 to 8,889 s each on 32 vCPUs (AMD EPYC, Intel Xeon).", "a search with the learned potential PET-MAD, 6 runs: 33 to 218 s each on 8 vCPUs (AMD EPYC, Intel Xeon).", "a single point by PBEsol at the final settings, in VASP, 7 runs (108 to 109 atoms): 366 to 1,737 s each on 32 vCPUs (AMD EPYC, Intel Xeon).", "a single point by RPBE at the final settings, in VASP, 7 runs (108 to 109 atoms): 449 to 2,170 s each on 32 vCPUs (AMD EPYC, Intel Xeon)."]}